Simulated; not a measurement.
{"formula": "LiB3O5", "space_group": "Pna2_1", "property": "Seebeck coefficient against doping and temperature", "of": {"carriers": "electrons"}, "method": {"name": "Boltzmann equation at a constant relaxation time, on HSE06's bands with spin–orbit coupling, as our own script fitted them to its levels and r²SCAN's", "program": "The DFT code and BoltzTraP2 26.3.1", "known_error": "In our only tests with gaps over 1 eV in r²SCAN, on three oxides and TiCoSb, whose gaps reach 2.2 eV, it fell short of all 14 measured coefficients, typically by a third. Our checks add no k-points between the lines that a note describes, so a value can occasionally be off by several times what they show, above all where many bands cross near an edge, as in a supercell."}, "notes": ["Each mass is that of one parabolic band with as many electrons and the same conductivity or Seebeck coefficient.", "The values without an axis are for grains of all orientations side by side.", "While one sign of carrier conducts, the coefficient depends on how the relaxation time changes with energy, and not on its length. The second set of values has scattering in proportion to the density of states, which in doped crystals missed measurements by more, nearly always falling short, and sometimes had the wrong sign.", "Doping only moves the Fermi level in the static crystal's bands, which is crude at 10²¹ per cm³. Phonon drag and polarons are left out, and whether the crystal can be so doped or so heated isn't calculated.", "The remaining notes are on the crystal's structure and ground state.", "The gap in r²SCAN is typically 20 to 30% too narrow, by our tests."], "caution": "Some of these results are doubtful; see the notes after them.", "values": {"net_doping_per_cm3": [1e+18, 1e+19, 1e+20, 1e+21], "seebeck_coefficient_microvolt_per_K": {"300 K": [-549, -358, -212, -100], "600 K": [-716, -518, -327, -153], "900 K": [-770, -572, -375, -185]}, "seebeck_coefficient_with_scattering_by_density_of_states_microvolt_per_K": {"300 K": [-426, -232, -60, -30], "600 K": [-571, -374, -185, -68], "900 K": [-658, -460, -266, -113]}, "seebeck_coefficient_by_axis_microvolt_per_K": {"a": {"300 K": [-560, -369, -223, -109], "600 K": [-728, -530, -338, -162], "900 K": [-780, -581, -384, -192]}, "b": {"300 K": [-512, -319, -165, -80], "600 K": [-676, -479, -290, -135], "900 K": [-744, -546, -351, -169]}, "c": {"300 K": [-567, -377, -231, -99], "600 K": [-723, -525, -332, -151], "900 K": [-772, -573, -376, -184]}}, "conductivity_over_relaxation_time_1e18_per_ohm_m_s": {"300 K": [0.026, 0.25, 2.1, 15], "600 K": [0.016, 0.16, 1.5, 13], "900 K": [0.013, 0.13, 1.3, 12]}, "conductivity_over_relaxation_time_by_axis_1e18_per_ohm_m_s": {"a": {"300 K": [0.028, 0.28, 2.4, 18], "600 K": [0.019, 0.19, 1.9, 17], "900 K": [0.017, 0.17, 1.6, 15]}, "b": {"300 K": [0.021, 0.21, 1.5, 6.8], "600 K": [0.0094, 0.093, 0.87, 6.1], "900 K": [0.0066, 0.065, 0.64, 5.3]}, "c": {"300 K": [0.027, 0.27, 2.4, 19], "600 K": [0.019, 0.19, 1.9, 16], "900 K": [0.016, 0.16, 1.6, 14]}}, "fermi_level_above_the_conduction_band_bottom_eV": {"300 K": [-0.09, -0.03, 0.04, 0.14], "600 K": [-0.27, -0.15, -0.03, 0.11], "900 K": [-0.48, -0.31, -0.12, 0.08]}, "conductivity_mass_in_electron_masses": {"300 K": [1.1, 1.1, 1.3, 1.9], "600 K": [1.8, 1.8, 1.8, 2.2], "900 K": [2.2, 2.2, 2.2, 2.4]}, "seebeck_mass_in_electron_masses": {"300 K": [1.5, 1.6, 2.3, 3.6], "600 K": [2.8, 2.8, 2.9, 3.1], "900 K": [2.8, 2.8, 2.9, 2.8]}, "highest_power_factor_over_relaxation_time_1e10_W_per_m_K2_s": {"300 K": 16, "600 K": 31, "900 K": 40}, "doping_at_that_power_factor_per_cm3": {"300 K": 6e+20, "600 K": 9e+20, "900 K": 1e+21}, "seebeck_coefficient_at_that_power_factor_microvolt_per_K": {"300 K": -128, "600 K": -165, "900 K": -185}, "gap_of_these_bands_eV": 8.35}, "structure": {"cell": {"a": 8.383, "b": 7.346, "c": 5.188}, "sites": [["Li", "4a", 0.0826, 0.0685, 0], ["B", "4a", 0.0093, 0.6647, 0.1368], ["B", "4a", 0.1575, 0.7486, 0.7591], ["B", "4a", 0.195, 0.4422, 0.9407], ["O", "4a", 0.0589, 0.7986, 0.963], ["O", "4a", 0.0854, 0.5033, 0.1412], ["O", "4a", 0.1164, 0.2941, 0.7934], ["O", "4a", 0.1601, 0.8733, 0.5637], ["O", "4a", 0.2405, 0.5901, 0.7596]], "relaxed_in": "r²SCAN", "starting_structure": "a measured one from the Crystallography Open Database"}, "ground_state": {"method": "r²SCAN", "program": "dft", "energy_above_hull_meV_per_atom": 0, "magnetic_order": "none"}, "notes_on_the_results": {"notes": ["The bands are r²SCAN's, corrected by a fit to HSE06's own levels at 38 k-points. Near the edges the fit misses a point that is left out of it by about 4 meV, on average.", "The bands have a gap of 8.35 eV, against a gap of 7.17 eV in r²SCAN with spin–orbit coupling.", "Within 0.3 eV of their bottom, the conduction bands have minima at Γ (one valley) and at the zone-boundary point k = (0, 0, 0.5) (one valley, shared by 2 bands, 0.09 eV higher). Here k is in the reciprocal axes of the conventional cell. Valleys with a barrier of under 15 meV between them count as one. Where two bands cross, the interpolation can make the crossing look like a valley.", "The sums count the calculated bands' states within 1.2 eV of the band edges, with BoltzTraP2's limit on the Fermi function's argument (fd._FD_XMAX) set to 60. For the second set, our script finds the mean squared velocity at each energy in bins of 0.005 meV, on up to eight randomly shifted k-meshes.", "BoltzTraP2 interpolated the bands from 349 k-points that symmetry leaves distinct, and misses further points near the edges by about 1 meV. The crystal's lattice planes lie up to 8.4 Å apart, so each k-point near a band edge was put on a line of 12 across the zone, at right angles to those planes. As a check, the sums were repeated with lines of half as many, and with a Fourier series that is smoother from one line to the next, each time with other random shifts. That changes the given tables of Seebeck coefficients and conductivities by 3% or less, with a coefficient's size taken as at least 86 μV/K and at most 500.", "The highest power factor is sought among the dopings of 10¹⁷ to 10²¹ per cm³ that give the coefficient the carriers' own sign, and leave the Fermi level within 0.5 eV of the gap. At 900 K it is still rising at one of those limits."]}, "run_times": {"this_property": ["r²SCAN+SOC single point with band energies, 6 runs (36 atoms, 45 k-points): from 16 s (bands at 4 k-points) to 1.8 min (bands at 46 k-points) on 16 vCPUs, summing to 5.2 min.", "Gaussian-process model of a hybrid's correction to the bands, 3 runs: 1 to 2 s each on 4 vCPUs (AMD EPYC), summing to 5 s.", "HSE06+SOC single point with band energies, 4 runs (36 atoms, 18 k-points, light settings): from 4.0 min to 5.7 min (both of those: bands at 6 k-points) on 32 vCPUs (Intel Xeon), summing to 20 min.", "r²SCAN+SOC single point with band energies, 3 runs (36 atoms, 45 k-points): from 3.1 min (bands at 84 k-points) to 12 min (bands at 85 k-points) on 16 vCPUs (Intel Xeon), summing to 19 min.", "BoltzTraP2, band interpolation and Boltzmann transport, 3 runs (36 atoms, 38 bands): from 43 s to 53 s (both of those: 349 irreducible k-points) on 4 vCPUs (AMD EPYC), summing to 2.4 min.", "BoltzTraP2, band interpolation and search for valleys (36 atoms, 38 bands, 102 irreducible k-points): 2 s on 4 vCPUs (AMD EPYC).", "Together these used 17 vCPU-hours."]}}